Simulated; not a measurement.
{"formula": "La3ZnGaSe7", "space_group": "P6_3", "property": "point defect", "of": {"defect": "Ga on Zn's site"}, "method": {"name": "HSE06 supercell at one k-point, with the atoms held where r²SCAN+rVV10 left them after a search in PBEsol, and corrected for its size", "program": "VASP 6.6.1, with our DFT code for the band gap and the permittivities, and pydefect 0.10.1 for the correction"}, "notes": ["Charges from +1 to −1 were calculated, in a supercell of 48 atoms whose images lie 10.6 Å apart. There, at one mean-value k-point, away from Γ, VASP relaxed ten defect structures with PBEsol, and then, with r²SCAN+rVV10, the best at each charge that the defect held. A relaxation stops, often at its first step in the second functional, once it is predicted to gain under 4 meV more in the first or 8 meV in the second, and that gain is counted. One that runs out of steps may have up to 50 meV left. The size correction (after Kumagai and Oba) uses a static permittivity of 15.5 to 16.6 by axis.", "Only the nearest neighbours are listed, so longer bonds may be left out.", "The remaining notes are on the crystal's structure and ground state.", "The gap in r²SCAN+rVV10 is typically 20 to 30% too narrow, by our tests."], "caution": "Some of these results are doubtful; see the notes after them.", "structure": {"cell": {"a": 10.616, "c": 6.366}, "sites": [["La", "6c", 0.1458, 0.3744, 0], ["Zn", "2a", 0, 0, 0.4359], ["Ga", "2b", "1/3", "2/3", 0.5872], ["Se", "2b", "1/3", "2/3", 0.2146], ["Se", "6c", 0.0934, 0.5736, 0.7328], ["Se", "6c", 0.1007, 0.2547, 0.4677]], "relaxed_in": "r²SCAN+rVV10", "starting_structure": "a guess, made by putting other elements into another crystal's structure, and relaxing or resizing it with learned potentials"}, "values": {"host_band_gap_eV": 2.45, "stable_charges": [1, 0, -1], "transition_levels": [{"charges": "+1/0", "above_valence_band_eV": 1.18, "below_conduction_band_eV": 1.28}, {"charges": "0/-1", "above_valence_band_eV": 1.39, "below_conduction_band_eV": 1.06}]}, "ground_state": {"method": "r²SCAN+rVV10", "program": "our DFT code", "energy_above_hull_meV_per_atom": 0, "magnetic_order": "none"}, "notes_on_the_results": {"notes": ["VASP then ran HSE06 on three of the defect's structures and on the perfect cell, with the atoms held. Those are the states that were stable in r²SCAN or might become so, and the hybrid hasn't tested any other charge. The valence-band top is the perfect cell's highest level, moved by r²SCAN's step from its k-point to the true top, and the gap of 2.5 eV is HSE06's by our DFT code.", "As the Fermi level rises through the gap, the defect's charge goes from +1 to 0, then −1. (+1/0) lies 1.18 eV above the valence-band top and 1.28 eV below the conduction-band bottom. (0/−1) lies 1.39 eV above the valence-band top and 1.06 eV below the conduction-band bottom.", "Counting from the valence-band top, the study from r²SCAN+rVV10's energies, in the same gap, has (+1/0) at 1.05 eV; (0/−1) at 1.31 eV.", "At a charge of +1, it has 3 Se at 2.35 Å, where Zn had 3 Se at 2.37 Å. At a charge of 0, with one unpaired electron and 40% of the atoms' spin on one Ga, it has 3 Se at 2.44 Å and 1 Zn at 2.57 Å, where Zn had 3 Se at 2.37 Å, and lies 0.5 Å off the site. At a charge of −1, it has 1 Zn at 2.37 Å and 3 Se at 2.53 Å, where Zn had 3 Se at 2.37 Å, and lies 0.6 Å off the site.", "Much of the conduction-band bottom lies on La, whose 4f levels r²SCAN+rVV10 misplaces, so the defect's levels are less sure than usual.", "The charge 0 is stable by only 0.10 eV, which is within this method's error, so it may not be stable at all. HSE06 often makes so wide a gap too narrow, by a few tenths of an eV or, in the widest, by over 2 eV, so levels may lie further from one edge or both than is given, and one just inside the true gap may be missed."], "on_the_method": {"known_error": "This sort of defect wasn't checked systematically, but donors' levels deeper than 0.1 eV were 0.3 eV from measured ones on average, and anion vacancies' 0.5 eV."}}, "run_times": {"this_property": ["Our DFT code, r²SCAN single point (24 atoms, 36 k-points): 31 s on 4 vCPUs (AMD EPYC).", "Our DFT code, r²SCAN single point (24 atoms, 96 k-points): 16 s on 16 vCPUs (AMD EPYC).", "Our DFT code, r²SCAN single point with band energies, 2 runs (24 atoms, 36 k-points): 29 s (bands at 37 k-points) and 53 s (bands at 55 k-points) on 16 vCPUs (AMD EPYC).", "Our DFT code, r²SCAN single point with band energies, 2 runs (24 atoms): 40 s (36 k-points, bands at 6 k-points) and 63 s (45 k-points, bands at 4 k-points) on 4 vCPUs.", "Our DFT code, HSE06 single point with band energies (24 atoms, 36 k-points, bands at 3 k-points): 8.3 min on 32 vCPUs (Intel Xeon).", "Our DFT code, r²SCAN DFPT Γ-point phonons, permittivity and Born charges with their ground state (24 atoms, 45 k-points, further k-points of its own for the field's response): 7.8 min on 16 vCPUs (Intel Xeon).", "pydefect, finite-size charge corrections, 11 runs: 2 to 3 s each on 4 vCPUs (AMD EPYC), summing to 26 s.", "Its runs, timed or not, include those on the perfect crystal, and the semilocal search for the defect's structures."]}}